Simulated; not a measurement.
{"conductor": "Mo (bcc)", "boundary": "Σ3 (112)[1-10] symmetric tilt boundary (the coherent twin)", "disorientation_deg": 60.0, "guest": "P", "series": ["The resistance that guests add to the Σ3 (112)[1-10] symmetric tilt boundary of Mo (bcc)", "The resistance that P adds to conductors' grain boundaries"], "method": "Landauer transmission at zero bias between two semi-infinite perfect crystals, from plane-wave PAW DFT in our DFT code, in r²SCAN, PBEsol and LAK (the meta-GGA of Lebeda, Aschebrock and Kümmel), all on one structure. The junction's potential comes from a slab of 39 atoms, with about 15 Å or more of each crystal, k-points that span 38 Å or more, a Gaussian smearing of 0.1 eV and no search for lower electronic states. Each crystal's potential comes from a bulk run of its own. The plane waves fade out smoothly around 450 eV in r²SCAN, 300 eV in PBEsol and 570 eV in LAK. The conductance per area, G, is averaged over the electrons' energies at 300 K, with the atoms at rest, and is summed over 2,168 inequivalent k-points in r²SCAN, which the program refined. With G₁ and G₂ the perfect crystals' ballistic conductances, the specific resistance is 1/G − (1/G₁ + 1/G₂)/2, a formula that takes the arriving electrons' directions to be randomised. 1 fΩ m² is 10⁻¹⁵ Ω m². Those sizes and methods are of the cell with 8.22 guests per nm². The clean boundary has the same cutoffs, in its own repeat.", "structure_found_by": "The clean boundary is flat, ordered and at 0 K. 3,682 trials on interatomic potentials, ranked by the learned potential PET-MAD, proposed its forms. r²SCAN relaxed the best in a periodic bicrystal, whose boundaries are about 13 Å apart, and this is the lowest that ended soundly, or the simplest that ties with it. It was then set between two perfect crystals at r²SCAN's lattice, which were held at the offset of that bicrystal's grains, and r²SCAN relaxed the 19 Å between them again, in a slab with about 7 Å or more of each. At 1.37 guests per nm², a learned potential proposed the guest's sites, r²SCAN relaxed 4 of them, and the lowest sound one was taken. Each denser cell starts from that site in a smaller repeat, with no new search, so it needn't be the lowest form at its coverage, and whether it would form wasn't calculated. Every cell was relaxed as a bicrystal with guests at one of its two boundaries, whose grains could part and slide, and then between perfect crystals as the clean one was. The guests are an ordered array, and not a random one. The dilute guest had no moment over 0.1 μB, so no cell has spin.", "tests": "On 15 ordered grain boundaries in 11 conductors, 25 Å of each crystal in the slab changed the resistance by at most 0.5%. Relaxing a region about 10 Å thicker around each of those boundaries changed its resistance by at most 2%. As a second code, SIESTA with TBtrans repeated 200 of our smaller ordered boundaries in PBEsol, on the same structures and by the same formula. Of those, 95 had a guest, and 183 were drawn at random. It gave no result on 2 more. Our DFT code's whole resistance differed from SIESTA's by a median 1.3%, and by at most 20%. In seven null tests, in which the guest was the host's own atom in a shaken supercell, the resistance came within 1.5% of the clean boundary's, and our margin for a real change is twice that. Without the refined run, what the guests add in the main method moved by a median 0.2% of the clean boundary's resistance, and by at most 3%, in 51 cells of 19 cases. A null test at copper's coherent twin was then 3.6% off, so without that run the margin is 7% at a boundary that reflects under a tenth.", "lab_check": "We found no usable measurement of what a known amount of an impurity adds to a boundary's resistance. On elemental metals' clean boundaries this method missed its lab check, as in earlier studies, since real polycrystals resisted up to several times as much.", "the_dilute_site": {"about": "In r²SCAN, PBEsol and RPBE, on r²SCAN's structures, scaled to each method's lattice, at a fixed length and at 0 K. A negative energy favours the boundary over the guest's lowest site in the bulk. In 20 tests, twice the area moved such an energy by about 0.04 eV on average (3 to 6% of the mean size), and by 0.2 eV at most. The lab check above isn't of these energies.", "sort": "in place of Mo", "distance_from_the_boundary's_plane_A": 1.47, "segregation_energy_eV": {"r²SCAN": -0.47, "PBEsol": -0.39, "RPBE": -0.43}}, "by_coverage": [{"guests_per_nm2": 1.37, "guests'_spacing_along_their_rows_and_between_those_A": [8.9, 8.2], "doubts": ["Some of these results are doubtful; see the notes after them."], "results": {"r²SCAN": {"specific_resistance_fOhm_m2": 0.753, "conductance_per_fOhm_m2": 0.6303, "perfect_crystal's_ballistic_conductance_per_fOhm_m2": 1.2, "percent_of_channels_reflected": 47.5, "program's_estimate_of_the_k_sum's_error_in_the_conductance_percent": 0.9}, "PBEsol": {"specific_resistance_fOhm_m2": 0.73, "conductance_per_fOhm_m2": 0.651, "perfect_crystal's_ballistic_conductance_per_fOhm_m2": 1.24, "percent_of_channels_reflected": 47.5, "program's_estimate_of_the_k_sum's_error_in_the_conductance_percent": 0.8}, "LAK": {"specific_resistance_fOhm_m2": 0.787, "conductance_per_fOhm_m2": 0.6044, "perfect_crystal's_ballistic_conductance_per_fOhm_m2": 1.15, "percent_of_channels_reflected": 47.6, "program's_estimate_of_the_k_sum's_error_in_the_conductance_percent": 0.8}}, "clean_boundary's_specific_resistance_fOhm_m2": {"r²SCAN": 0.66, "PBEsol": 0.648, "LAK": 0.676}, "added_resistance_fOhm_m2": {"r²SCAN": 0.093, "PBEsol": 0.082, "LAK": 0.111}, "added_as_percent_of_the_clean": {"r²SCAN": 14, "PBEsol": 13, "LAK": 16}, "agreement": "All 3 methods with a value have it raise the resistance, by 13% to 16%.", "in_r²SCAN": {"guest's_neighbours_within_1.25_times_its_shortest_bonds_A": {"Mo": [2.58, 2.64, 2.64, 2.68, 2.68, 2.73, 2.8, 2.8, 3.0, 3.09, 3.09]}, "widening_over_the_clean_boundary_A": -0.05, "grains'_slide_from_the_start_A": 0.03, "largest_change_in_a_distance_under_3.5_A_from_the_start_A": 0.01, "guest's_Bader_charge_e": -1.05}, "notes_on_the_results": {"doubts": ["In r²SCAN and PBEsol and LAK this cell or the clean one lacks the second, refined self-consistent run, so their difference is less sure.", "In the transmission's longer slab r²SCAN leaves a force of 0.12 eV/Å on a relaxed atom."]}}, {"guests_per_nm2": 2.74, "guests'_spacing_along_their_rows_and_between_those_A": [5.2, 7.0], "doubts": ["Some of these results are doubtful; see the notes after them."], "results": {"r²SCAN": {"specific_resistance_fOhm_m2": 0.937, "conductance_per_fOhm_m2": 0.5649, "perfect_crystal's_ballistic_conductance_per_fOhm_m2": 1.2, "percent_of_channels_reflected": 52.9, "program's_estimate_of_the_k_sum's_error_in_the_conductance_percent": 0.8}, "PBEsol": {"specific_resistance_fOhm_m2": 0.892, "conductance_per_fOhm_m2": 0.5886, "perfect_crystal's_ballistic_conductance_per_fOhm_m2": 1.24, "percent_of_channels_reflected": 52.5, "program's_estimate_of_the_k_sum's_error_in_the_conductance_percent": 0.8}, "LAK": {"specific_resistance_fOhm_m2": 0.997, "conductance_per_fOhm_m2": 0.5364, "perfect_crystal's_ballistic_conductance_per_fOhm_m2": 1.15, "percent_of_channels_reflected": 53.5, "program's_estimate_of_the_k_sum's_error_in_the_conductance_percent": 0.7}}, "clean_boundary's_specific_resistance_fOhm_m2": {"r²SCAN": 0.66, "PBEsol": 0.648, "LAK": 0.676}, "added_resistance_fOhm_m2": {"r²SCAN": 0.276, "PBEsol": 0.244, "LAK": 0.321}, "added_as_percent_of_the_clean": {"r²SCAN": 42, "PBEsol": 38, "LAK": 47}, "agreement": "All 3 methods with a value have it raise the resistance, by 38% to 47%.", "in_r²SCAN": {"guest's_neighbours_within_1.25_times_its_shortest_bonds_A": {"Mo": [2.55, 2.63, 2.64, 2.66, 2.71, 2.71, 2.74, 2.79, 2.99, 3.07, 3.09]}, "widening_over_the_clean_boundary_A": -0.1, "grains'_slide_from_the_start_A": 0.13, "largest_change_in_a_distance_under_3.5_A_from_the_start_A": 0.11, "guest's_Bader_charge_e": -1.05}, "notes_on_the_results": {"doubts": ["In r²SCAN and PBEsol and LAK this cell or the clean one lacks the second, refined self-consistent run, so their difference is less sure.", "In the transmission's longer slab r²SCAN leaves a force of 0.12 eV/Å on a relaxed atom."]}}, {"guests_per_nm2": 8.22, "guests'_spacing_along_their_rows_and_between_those_A": [2.7, 4.5], "doubts": ["Some of these results are doubtful; see the notes after them."], "results": {"r²SCAN": {"specific_resistance_fOhm_m2": 1.13, "conductance_per_fOhm_m2": 0.5098, "perfect_crystal's_ballistic_conductance_per_fOhm_m2": 1.2, "percent_of_channels_reflected": 57.4, "program's_estimate_of_the_k_sum's_error_in_the_conductance_percent": 0.7}, "PBEsol": {"specific_resistance_fOhm_m2": 1.11, "conductance_per_fOhm_m2": 0.523, "perfect_crystal's_ballistic_conductance_per_fOhm_m2": 1.24, "percent_of_channels_reflected": 57.8, "program's_estimate_of_the_k_sum's_error_in_the_conductance_percent": 0.7}, "LAK": {"specific_resistance_fOhm_m2": 1.16, "conductance_per_fOhm_m2": 0.4929, "perfect_crystal's_ballistic_conductance_per_fOhm_m2": 1.15, "percent_of_channels_reflected": 57.2, "program's_estimate_of_the_k_sum's_error_in_the_conductance_percent": 0.7}}, "clean_boundary's_specific_resistance_fOhm_m2": {"r²SCAN": 0.66, "PBEsol": 0.648, "LAK": 0.676}, "added_resistance_fOhm_m2": {"r²SCAN": 0.466, "PBEsol": 0.457, "LAK": 0.485}, "added_as_percent_of_the_clean": {"r²SCAN": 71, "PBEsol": 70, "LAK": 72}, "agreement": "All 3 methods with a value have it raise the resistance, by 70% to 72%.", "in_r²SCAN": {"guest's_neighbours_within_1.25_times_its_shortest_bonds_A": {"Mo": [2.51, 2.51, 2.6, 2.6, 2.66, 2.66, 2.66], "P": [2.73, 2.73]}, "widening_over_the_clean_boundary_A": -0.36, "grains'_slide_from_the_start_A": 0.83, "largest_change_in_a_distance_under_3.5_A_from_the_start_A": 0.44, "guest's_Bader_charge_e": -0.82}, "notes_on_the_results": {"doubts": ["From its start at the searched site the grains slid by 0.8 Å, and neighbours' distances changed by up to 0.4 Å. So the boundary has changed its form, and the added resistance includes that.", "In r²SCAN and PBEsol and LAK this cell or the clean one lacks the second, refined self-consistent run, so their difference is less sure.", "In the transmission's longer slab r²SCAN leaves a force of 0.12 eV/Å on a relaxed atom."]}}], "the_boundary": {"about": "In r²SCAN, for the clean boundary in the periodic bicrystal. A bond joins atoms within 3.8 Å. An atom is disturbed if its neighbours lie, as a root mean square, over a tenth of the shortest bond from their places in either grain.", "lattice_constants_A": [3.151, 3.151, 3.151], "energy_J_m2": 0.627, "excess_volume_A3_per_A2": 0.07, "repeat's_area_A2": 12.2, "the_boundary's_plane_is": "a mirror", "disturbed_atoms_per_nm2": 24.7, "net_bonds_missing_per_nm2": 8.2, "shortest_distances_A": {"bicrystal": {"Mo–Mo": 2.69}, "bulk": {"Mo–Mo": 2.73}}}, "structure_at_8.22_guests_per_nm2": {"guest's_place_among_the_atoms_between_counted_from_0": 6, "repeat_in_the_plane_A": [[4.4559, 0.0, 0.0], [0.0, 2.7287, 0.0]], "lower_crystal": {"fills_the_heights_below_A": 3.256, "vectors_A": [[0.0, 2.7287, 0.0], [-4.4559, 0.0, 0.0], [2.2279, -0.9096, 1.2863]], "atoms_A": [["Mo", -0.002, 1.327, 6.472]]}, "atoms_between_A": [["Mo", -0.002, 0.424, 3.905], ["Mo", 2.226, 2.242, 5.184], ["Mo", -0.002, 1.311, 6.481], ["Mo", 2.226, 0.419, 7.72], ["Mo", -0.002, 2.285, 9.085], ["Mo", 2.226, 1.237, 10.244], ["P", -0.002, 0.86, 11.337], ["Mo", 2.225, 0.357, 12.706], ["Mo", -0.003, 1.232, 13.907], ["Mo", 2.225, 2.181, 15.234], ["Mo", -0.003, 0.338, 16.476], ["Mo", 2.225, 1.267, 17.78], ["Mo", -0.003, 2.153, 19.065], ["Mo", 2.225, 0.342, 20.362], ["Mo", -0.003, 1.258, 21.636]], "upper_crystal": {"fills_the_heights_above_A": 22.28, "vectors_A": [[0.0, -2.7287, 0.0], [4.4559, 0.0, 0.0], [-2.2279, 0.9096, 1.2863]], "atoms_A": [["Mo", -0.003, 2.162, 19.065]]}}, "run_times": ["r²SCAN relaxation between two leads, in our DFT code, 2 runs (25 atoms): 26 to 93 s each on 16 vCPUs (AMD EPYC).", "r²SCAN relaxation of a bicrystal and its third vector, in our DFT code (120 atoms): 501 s on 32 vCPUs (Intel Xeon).", "r²SCAN relaxation of a bicrystal and its third vector, in our DFT code (120 atoms): 13 s on one H200.", "r²SCAN relaxation between two leads, in our DFT code (150 atoms): 25 s on one H100.", "r²SCAN transmission in our DFT code, 2 runs (117 to 234 atoms): 125 to 337 s each on one H100.", "PBEsol transmission in our DFT code, 2 runs (117 to 234 atoms): 121 to 295 s each on one H100.", "LAK transmission in our DFT code, 2 runs (117 to 234 atoms): 170 to 491 s each on one H100.", "r²SCAN transmission in our DFT code, 2 runs (39 atoms): 215 to 498 s each on 16 vCPUs (AMD EPYC).", "PBEsol transmission in our DFT code, 2 runs (39 atoms): 311 to 325 s each on 16 vCPUs (AMD EPYC).", "LAK transmission in our DFT code, 2 runs (39 atoms): 343 to 657 s each on 16 vCPUs (AMD EPYC).", "r²SCAN relaxation of a bicrystal and its third vector, in our DFT code, 4 runs (20 to 60 atoms): 15 to 102 s each on 16 vCPUs (AMD EPYC).", "r²SCAN relaxation between two leads, in our DFT code (75 atoms): 170 s on 32 vCPUs (AMD EPYC 9755)."]}